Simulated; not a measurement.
{"title": "The residual resistivity of Ru2Al3 (Os2Al3 type) with vacancies on sites of Al, 12.0 for each 100 of all its sites, which is 20% of its Al sites", "composition, at.%": {"Al": 54.5, "Ru": 45.5}, "the perfect crystal": "Ru2Al3 (Os2Al3 type), I4/mmm (139)", "series": ["The residual resistivity of Ru2Al3 (Os2Al3 type) with vacancies on sites of Al", "The residual resistivity of Ru2Al3 (Os2Al3 type) with defects, about 12 for each 100 of all the crystal's sites", "The residual resistivity of aluminides with vacancies on sites of Al, about 12 for each 100 of all the crystal's sites"], "method": "The Kubo–Greenwood formula, summed by our own script on the levels and velocities of plane-wave PAW DFT in VASP 6.6.1, in r²SCAN, PBEsol and LDA, all on structures that PBEsol relaxed at 400 eV on 2×2×2 k-points. Each method has one self-consistent run on each cell, on 8 other inequivalent k-points, at 400 eV, with a Gaussian smearing of 0.1 eV and the PBE PAW datasets Al and Ru. The runs have no spin, and no moments were tried. A periodic cell conducts perfectly by itself, so each one's conductivity, as a mean over directions, was summed with an added scattering rate η of 0.1 to 0.5 eV (a Lorentzian's half width), and fitted to 1/(ρ + aη) + cη. The result is the cells' mean ρ, and the extrapolation is our own. The atoms are at rest, so it leaves out phonons, as well as grain boundaries, surfaces, spin–orbit coupling and localisation beyond the cell.", "structures found by": "Three supercells of different shapes each had 120 Al and 80 Ru sites. In each, 24 random Al atoms were taken out. Each cell was shaken and relaxed on the learned potential PET-MAD, and PBEsol then relaxed its atoms and its cell. The disorder is frozen in, and wasn't annealed. We didn't calculate whether the crystal would hold so much, or would hold it in this form, so a real film may instead have other defects, clusters or a second phase.", "our tests": "We compared about 680 of our results with about 3 defects for each 100 sites, in PBEsol, with the dilute limit by another method and program, which they needn't match exactly. In hosts with ample carriers, about 530 defects with no spin gave a median of 0.99 times that limit, with four fifths between 0.78 and 1.22 times, and all between 0.3 and 2.5. Another 70 weak scatterers, whose limit is under 5 µΩ·cm, gave 0.8 to 2.3 times, and 34 that were run with spin 0.2 to 1.9. In semimetals and other hosts with few carriers, 46 gave 0.1 to 3.3 times. That leaves out the cases that we call unresolved and ten whose guests lay in another place, and no larger amount was compared. The functionals share these errors, so their spread is no bound on them.", "lab check": "This method narrowly passed its lab check on crystals. r²SCAN (or PBEsol, for three with moments) was off by a factor of 1.32 on average, where our limit for passing is 1.35, against the measured residual resistivities of 21 crystals with 2 to 26% of vacancies or solutes. It gave 0.6 to 1.3 times the measured value, but 3.5 times for one nitride whose perfect crystal is unstable. It put in the right order all ten pairs that differ only in amount, and whose measured values differ by over 20%. None had interstitials or exchanged atoms, and none was of NiAl, TiN, Ru, Mo, Rh or Ir.", "doubts": ["Some of these results are doubtful; see the notes after them."], "results": {"r²SCAN": {"the residual resistivity, in µΩ·cm": 202, "the same from each cell alone, µΩ·cm": [220, 229, 156], "the same from η of 0.2 to 0.6 eV, µΩ·cm": 201, "the same for the perfect crystal, which should give zero, µΩ·cm": 1.3, "states at the Fermi level, per eV and atom": 0.49, "the perfect crystal's states there": 0.24}, "PBEsol": {"the residual resistivity, in µΩ·cm": 186, "the same from each cell alone, µΩ·cm": [199, 213, 148], "the same from η of 0.2 to 0.6 eV, µΩ·cm": 187, "the same for the perfect crystal, which should give zero, µΩ·cm": 1.5, "states at the Fermi level, per eV and atom": 0.55, "the perfect crystal's states there": 0.26}, "LDA": {"the residual resistivity, in µΩ·cm": 184, "the same from each cell alone, µΩ·cm": [196, 210, 147], "the same from η of 0.2 to 0.6 eV, µΩ·cm": 185, "the same for the perfect crystal, which should give zero, µΩ·cm": 1.5, "states at the Fermi level, per eV and atom": 0.55, "the perfect crystal's states there": 0.26}}, "the methods' range, as % of their mean": 9, "the resistivity over the number of defects for each 100 of all the sites, µΩ·cm": {"r²SCAN": 17, "PBEsol": 16, "LDA": 15}, "the relaxed cells, in PBEsol": {"density, g/cm³": 7.13, "the perfect crystal's density, g/cm³": 6.97, "swelling over the perfect crystal with as many sites, % by volume (unsure by 0.5 points or more)": -7.8, "the largest principal strain of any cell against the perfect crystal, at equal volumes, % (unsure by up to 2 points)": 9.6, "rms move of the atoms from their sites, Å": 0.54, "shortest and typical distance from an atom of the first element to the nearest of the second, Å": {"Ru–Ru": [2.27, 2.77], "Ru–Al": [2.23, 2.48], "Al–Al": [2.49, 2.64]}}, "the first cell": {"vectors, Å": [[12.004, -6.025, -0.067], [-6.014, -12.074, -0.006], [0.06, -0.036, -13.963]], "atoms, Å": [["Al", 4.47, -16.56, -6.97], ["Al", 4.29, -16.71, -4.27], ["Al", -1.56, -13.68, -9.67], ["Al", -1.52, -13.53, -4.26], ["Al", 1.47, -13.57, -7.01], ["Al", 1.49, -13.61, -9.78], ["Al", 1.45, -13.59, -4.26], ["Al", 3.11, -14.93, -13.99], ["Al", 3.08, -15.44, -11.1], ["Al", 4.42, -13.66, -7.02], ["Al", 4.51, -13.6, -9.77], ["Al", 4.37, -13.67, -4.2], ["Al", 5.87, -15.33, -14.02], ["Al", 5.92, -15.2, -2.75], ["Al", 5.96, -15.28, -11.23], ["Al", 7.33, -13.75, -7.03], ["Al", 7.5, -13.58, -4.28], ["Al", -4.54, -10.48, -7.0], ["Al", -4.35, -10.56, -9.68], ["Al", -4.43, -10.6, -4.25], ["Al", -2.91, -12.1, -2.49], ["Al", -2.98, -12.22, -11.35], ["Al", -1.44, -10.35, -7.1], ["Al", -1.57, -10.5, -9.71], ["Al", -1.54, -10.56, -4.34], ["Al", -0.02, -12.32, -0.04], ["Al", -0.08, -12.06, -2.65], ["Al", -0.13, -12.07, -11.32], ["Al", 1.5, -10.52, -7.03], ["Al", 1.42, -10.56, -9.77], ["Al", 1.47, -10.57, -4.28], ["Al", 3.04, -12.09, -13.97], ["Al", 2.99, -12.05, -2.73], ["Al", 3.01, -12.08, -11.26], ["Al", 4.52, -10.6, -7.03], ["Al", 4.62, -10.59, -9.75], ["Al", 4.62, -10.46, -4.3], ["Al", 5.97, -12.04, -13.97], ["Al", 6.0, -12.08, -2.76], ["Al", 6.31, -12.38, -11.23], ["Al", 7.59, -10.68, -9.77], ["Al", 7.51, -10.58, -4.39], ["Al", -2.97, -9.07, -2.59], ["Al", -3.05, -8.77, -11.12], ["Al", -1.36, -7.49, -7.03], ["Al", -1.46, -6.79, -9.85], ["Al", -1.51, -7.48, -4.25], ["Al", 0.04, -8.93, -13.95], ["Al", -0.02, -9.04, -2.72], ["Al", -0.2, -8.87, -11.28], ["Al", 1.56, -7.48, -6.98], ["Al", 1.54, -7.46, -4.28], ["Al", 3.05, -9.06, -13.9], ["Al", 3.04, -9.02, -2.78], ["Al", 2.89, -8.98, -11.13], ["Al", 4.5, -7.49, -6.99], ["Al", 4.65, -7.61, -9.67], ["Al", 4.69, -7.41, -4.35], ["Al", 6.16, -9.11, -13.85], ["Al", 6.2, -8.87, -2.72], ["Al", 6.24, -9.07, -11.22], ["Al", 7.83, -7.77, -9.44], ["Al", 9.2, -9.27, -13.93], ["Al", 8.9, -8.95, -2.75], ["Al", 9.34, -9.42, -11.14], ["Al", 10.45, -7.39, -7.16], ["Al", 10.39, -7.41, -9.87], ["Al", 10.41, -7.58, -4.48], ["Al", 9.01, -12.0, -2.74], ["Al", -1.64, -4.31, -4.61], ["Al", 0.08, -5.98, -0.18], ["Al", 0.12, -5.85, -2.9], ["Al", 1.52, -4.56, -6.95], ["Al", 3.09, -6.09, -13.91], ["Al", 3.15, -6.0, -2.74], ["Al", 2.94, -6.1, -11.1], ["Al", 4.62, -4.75, -7.03], ["Al", 4.66, -4.66, -9.67], ["Al", 6.01, -6.13, -13.82], ["Al", 6.05, -5.99, -2.56], ["Al", 6.41, -6.01, -11.04], ["Al", 7.46, -4.42, -7.06], ["Al", 8.59, -6.19, -3.07], ["Al", -0.04, -3.02, -0.02], ["Al", 0.09, -3.08, -2.95], ["Al", -0.02, -3.16, -11.17], ["Al", 1.41, -1.59, -9.48], ["Al", 1.65, -1.6, -4.52], ["Al", 2.99, -3.08, -13.81], ["Al", 3.16, -3.63, -3.54], ["Al", 2.89, -3.21, -11.09], ["Al", 6.2, -3.42, -3.03], ["Al", 6.17, -3.18, -11.25], ["Al", 0.14, -0.13, -0.08], ["Al", 0.06, -0.06, -2.81], ["Al", 6.02, -18.03, -11.24], ["Ru", 4.17, -17.1, -12.79], ["Ru", 4.14, -16.77, -1.56], ["Ru", -1.48, -13.75, -12.47], ["Ru", -1.49, -13.99, -1.65], ["Ru", 1.56, -13.67, -12.44], ["Ru", 1.46, -13.74, -1.64], ["Ru", 2.86, -15.15, -5.55], ["Ru", 2.97, -15.23, -8.6], ["Ru", 4.59, -13.68, -12.44], ["Ru", 4.49, -13.59, -1.53], ["Ru", 5.92, -15.13, -5.46], ["Ru", 5.94, -15.19, -8.59], ["Ru", 7.74, -13.68, -13.05], ["Ru", 7.49, -13.6, -1.42], ["Ru", -4.43, -10.55, -12.45], ["Ru", -4.53, -10.6, -1.46], ["Ru", -2.98, -12.04, -5.73], ["Ru", -2.99, -12.12, -8.3], ["Ru", -1.69, -10.5, -12.66], ["Ru", -1.49, -10.53, -1.22], ["Ru", -0.05, -12.05, -5.57], ["Ru", -0.05, -12.06, -8.51], ["Ru", 1.45, -10.55, -12.48], ["Ru", 1.49, -10.56, -1.48], ["Ru", 3.0, -12.06, -5.52], ["Ru", 3.0, -12.08, -8.52], ["Ru", 4.58, -10.59, -12.41], ["Ru", 4.53, -10.5, -1.51], ["Ru", 5.96, -12.1, -5.54], ["Ru", 6.13, -12.18, -8.51], ["Ru", 7.7, -10.74, -12.43], ["Ru", 7.52, -10.53, -1.48], ["Ru", -3.0, -9.01, -5.54], ["Ru", -2.99, -8.77, -8.57], ["Ru", -1.82, -7.23, -12.62], ["Ru", -1.45, -7.46, -1.54], ["Ru", 0.02, -9.0, -5.54], ["Ru", 0.07, -8.79, -8.68], ["Ru", 1.43, -7.48, -12.5], ["Ru", 1.55, -7.51, -1.54], ["Ru", 3.06, -8.99, -5.49], ["Ru", 3.01, -9.05, -8.49], ["Ru", 4.59, -7.6, -12.33], ["Ru", 4.56, -7.55, -1.41], ["Ru", 6.22, -8.9, -5.65], ["Ru", 6.14, -9.16, -8.35], ["Ru", 7.89, -7.56, -12.27], ["Ru", 7.63, -7.47, -1.15], ["Ru", 8.64, -8.88, -5.99], ["Ru", 9.39, -9.57, -8.3], ["Ru", 10.48, -7.47, -12.53], ["Ru", 10.5, -7.51, -1.65], ["Ru", 8.97, -12.07, -5.7], ["Ru", 8.83, -11.93, -8.09], ["Ru", -1.32, -4.98, -12.42], ["Ru", -1.44, -4.46, -1.55], ["Ru", 0.0, -5.92, -5.52], ["Ru", 0.77, -5.31, -9.78], ["Ru", 1.44, -4.67, -12.45], ["Ru", 1.65, -4.46, -1.47], ["Ru", 3.08, -5.8, -5.38], ["Ru", 2.87, -6.07, -8.57], ["Ru", 4.57, -4.65, -12.34], ["Ru", 4.56, -4.37, -1.29], ["Ru", 6.39, -5.55, -5.02], ["Ru", 6.23, -6.17, -8.36], ["Ru", 7.75, -4.66, -12.8], ["Ru", 7.71, -4.46, -1.28], ["Ru", 8.7, -6.11, -5.69], ["Ru", 9.01, -5.66, -8.64], ["Ru", 0.0, -2.94, -5.83], ["Ru", -0.2, -3.43, -8.65], ["Ru", 1.45, -1.63, -12.42], ["Ru", 1.6, -1.67, -1.6], ["Ru", 3.35, -2.75, -6.08], ["Ru", 2.92, -3.26, -8.52], ["Ru", 5.86, -3.11, -5.52], ["Ru", -0.02, -15.07, -8.43], ["Ru", 12.0, -6.04, -5.58], ["Ru", 5.9, -17.99, -8.6]]}, "notes_on_the_results": {"doubts": ["In the relaxation up to 48% of a cell's atoms on sites moved by over 0.6 Å, so the lattice has partly rebuilt itself, and the name says only how it began.", "A cell changed its shape by 10%, which a film's surroundings might not allow.", "A relaxation stopped early, with forces of up to 0.23 eV/Å and pressures of up to 0.1 GPa."]}, "run_times": ["relaxations with the learned potential PET-MAD, and not DFT, 4 runs (176 to 200 atoms): 22 to 149 s each on 4 vCPUs (AMD EPYC, Intel Xeon).", "PBEsol relaxation, in VASP, 10 runs (176 to 200 atoms): 386 to 4,071 s each on 32 vCPUs (AMD EPYC, Intel Xeon).", "r²SCAN single point with optical matrix elements, in VASP, 6 runs (176 to 200 atoms): 910 to 2,475 s each on 32 vCPUs (AMD EPYC, Intel Xeon).", "PBEsol single point with optical matrix elements, in VASP, 6 runs (176 to 200 atoms): 976 to 1,984 s each on 32 vCPUs (AMD EPYC).", "LDA single point with optical matrix elements, in VASP, 6 runs (176 to 200 atoms): 733 to 1,564 s each on 32 vCPUs (AMD EPYC, Intel Xeon)."]}